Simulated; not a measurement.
{"formula": "Ba2GaTaO6", "space_group": "R-3m", "property": "band gap under pressure", "method": {"name": "r²SCAN, from cells of slightly less and more volume with the shape and atoms relaxed, at 0 K", "program": "dft", "known_error": "In our tests of r²SCAN on nine mostly stiff crystals without moments, the gap's dE/d ln V was on average 1.0 eV from the measured one and its dE/dP 7 meV per GPa, though a soft crystal's error per GPa can be many times that."}, "notes": ["The slopes leave out spin–orbit coupling, which can change them.", "The remaining notes are on the crystal's structure and ground state.", "In a wide-gap oxide of Ti, V, Nb, Ta, Mo or W, the gap in r²SCAN is typically 0 to 15% below the measured edge of absorption, by our tests."], "values": {"gap_slope_with_pressure_meV_per_GPa": 27.9, "gap_slope_with_log_volume_eV": -3.9, "least_direct_gap_slope_with_log_volume_eV": -3.9, "hydrostatic_bulk_modulus_GPa": 140}, "structure": {"cell": {"a": 5.798, "c": 28.479}, "sites": [["Ba", "6c", 0, 0, 0.1285], ["Ba", "6c", 0, 0, 0.2822], ["Ga", "6c", 0, 0, 0.4051], ["Ta", "3a", 0, 0, 0], ["Ta", "3b", 0, 0, 0.5], ["O", "18h", 0.1543, 0.8457, 0.4566], ["O", "18h", 0.1636, 0.8364, 0.0398]], "relaxed_in": "r²SCAN", "starting_structure": "a calculated one from the Alexandria database"}, "ground_state": {"method": "r²SCAN", "program": "dft", "energy_above_hull_meV_per_atom": 42, "band_gap_eV": 4.26, "band_gap_with_spin_orbit_eV": 4.21, "magnetic_order": "none"}, "notes_on_the_results": {"notes": ["With 2% less and more volume (steps of 0.02 in ln V), and the shape and atoms relaxed, the pressure changes by +2.93 and −2.68 GPa, which is a bulk modulus of 140 GPa. Each 1% of volume changes a by 0.35% and c by 0.29%.", "The r²SCAN gap changes by +76 meV when squeezed and by −80 meV when stretched, so dE/d ln V is −3.90 eV and dE/dP is 27.9 meV per GPa.", "The gap stays direct, so the least direct gap has nearly the same slope.", "The remaining notes are on the crystal's structure and ground state.", "The crystal lies 42 meV per atom above another structure of this formula, one from Alexandria in space group Fm-3m."]}, "run_times": {"this_property": ["r²SCAN relaxation in a fixed cell, 5 runs (20 atoms, 196 k-points): from 8 s (2 steps) to 38 s (4 steps) on 16 vCPUs, summing to 82 s.", "r²SCAN single point with band energies, 3 runs (20 atoms, 32 k-points, bands at 20 k-points): 22 s each on 4 vCPUs (Intel Xeon), summing to 66 s.", "Together these used 26 vCPU-minutes."]}}